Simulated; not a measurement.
{"material": "amorphous Al₀.₅Si₀.₅N₁.₁₇ on 4H-SiC", "family": "amorphous insulators on GaN and silicon carbide", "design": {"channel": "4H-SiC", "host": "Al", "guest": "Si", "share": 0.5, "nitrogen": 1}, "what": "one cell of amorphous Al₀.₅Si₀.₅N₁.₁₇", "formula": "Al30N70Si30", "method": "Quenched from the melt with the learned potential PET-MAD, which also gave the vibrations, and relaxed with its cell in r²SCAN (our DFT code). The gap with vibrations is from one snapshot, so its difference from the gap at rest is noisy. A gap is at Γ. It passes over one filled level for every 20 anions, and up to as many empty ones that are spread over fewer than ten atoms. The optical permittivity is from r²SCAN in VASP.", "check_against_measurements": {"summary": "Barriers for holes were compared with 18 photoemission values from three groups, mostly of simple oxides on GaN. A change of insulator within one group's values was 0.63 eV off, against 1.03 eV for predicting no change, but among the metal oxides alone it was hardly better than predicting no change. Barriers for electrons failed the same check (1.6 eV off, no better than no change), and oxynitrides, the interface's own dipole and the other properties are unchecked.", "properties": {"barrier for holes": {"bar": "missed, with an error in a change of 0.63 eV, where 0.5 was allowed and predicting no change gives 1.03", "least_change_taken_as_resolved": "0.65 eV"}}, "failed": {"barrier for electrons": "an error in a change of 1.63 eV, against a bar of 0.50 and 1.60 for predicting no change"}}, "known_limit": "Against 12 measured cases on GaN and SiC, ten of this method's conduction edges were within about 0.8 eV, as often high as low. MgO's was about 3 eV too low, and that of an oxide of Al and Ti 1.5 eV too high. So a change in the barrier for electrons between insulators was no better than predicting none.", "caveats": ["By our own rule, a cell is partly crystallised if its cations' strongest Bragg peak is over half a perfect crystal's. Glassy ones have 0.15 to 0.4 of it, and some lie between.", "The hybrid's gaps of these glasses can miss those of real films by about 2 eV either way. Silica's is 9.9 eV against a measured 8.9 (Afanas'ev and Stesmans, 2000), and MgO's barriers on GaN are 2.3 eV for holes and 0.1 for electrons, against a measured 1.2 and 2.8 (Supardan and colleagues, 2019)."], "quench_ps": 13.8, "partly_crystallised": false, "density_g_cm3": 2.659, "optical_permittivity_zz": 3.781, "gap_ev": {"r2scan": 2.968, "hse06": 3.803, "dielectric_dependent_pbe0": 4.664, "dielectric_dependent_pbe0_with_vibrations": 4.451}, "cations": {"Al": {"anions_around": 3.9, "median_bond_angstrom": 1.879}, "Si": {"anions_around": 3.9, "median_bond_angstrom": 1.74}}, "largest_force_left_ev_angstrom": 0.039, "structure_from_learned_potential": {"lattice_angstrom": [[11.829, 0.0, 0.0], [0.0, 11.829, 0.0], [0.0, 0.0, 11.829]], "sites_fractional": [["Si", 0.1722, 0.5445, 0.3471], ["N", 0.4354, 0.5015, 0.1498], ["N", 0.3643, 0.036, 0.855], ["N", 0.9173, 0.9975, 0.5892], ["Al", 0.9642, 0.2868, 0.6245], ["N", 0.2149, 0.4017, 0.3542], ["N", 0.8821, 0.8039, 0.9899], ["Si", 0.9975, 0.0081, 0.2257], ["N", 0.7053, 0.9503, 0.0688], ["Al", 0.7591, 0.9183, 0.212], ["Si", 0.5306, 0.3391, 0.4001], ["Si", 0.2974, 0.5131, 0.1274], ["Si", 0.2521, 0.3164, 0.2494], ["Al", 0.5671, 0.6489, 0.616], ["Al", 0.1665, 0.9017, 0.0957], ["Al", 0.9482, 0.496, 0.0398], ["N", 0.8144, 0.4785, 0.9756], ["N", 0.8902, 0.9959, 0.8188], ["Al", 0.7954, 0.3257, 0.4453], ["Al", 0.6042, 0.7095, 0.1892], ["N", 0.2151, 0.5969, 0.7689], ["N", 0.2377, 0.6106, 0.2276], ["N", 0.4342, 0.301, 0.9637], ["N", 0.0336, 0.567, 0.3499], ["Al", 0.3986, 0.0989, 0.7261], ["Si", 0.591, 0.9582, 0.3488], ["N", 0.6838, 0.011, 0.6665], ["Si", 0.6892, 0.5315, 0.384], ["N", 0.8011, 0.2512, 0.2795], ["N", 0.133, 0.0217, 0.7029], ["N", 0.6591, 0.3955, 0.438], ["Al", 0.664, 0.204, 0.7736], ["N", 0.6623, 0.3263, 0.081], ["N", 0.4553, 0.2492, 0.4872], ["Si", 0.1748, 0.1132, 0.5951], ["Al", 0.3384, 0.7556, 0.2714], ["N", 0.4782, 0.7069, 0.8842], ["Si", 0.5618, 0.9347, 0.607], ["N", 0.9118, 0.8864, 0.2051], ["N", 0.2186, 0.3786, 0.8659], ["Al", 0.1645, 0.7489, 0.7469], ["Si", 0.8054, 0.1186, 0.3479], ["N", 0.0565, 0.1805, 0.5424], ["N", 0.1068, 0.971, 0.9638], ["N", 0.4534, 0.4744, 0.8019], ["N", 0.2821, 0.1946, 0.657], ["Al", 0.2268, 0.0658, 0.3156], ["N", 0.0511, 0.4863, 0.9292], ["Si", 0.5424, 0.5715, 0.8604], ["N", 0.2546, 0.7981, 0.6217], ["N", 0.6705, 0.0865, 0.8834], ["N", 0.2408, 0.3826, 0.1239], ["Si", 0.6212, 0.0493, 0.015], ["N", 0.5037, 0.0924, 0.0783], ["Si", 0.5871, 0.7543, 0.3983], ["N", 0.1397, 0.9761, 0.2305], ["Si", 0.0626, 0.3537, 0.8651], ["Al", 0.0913, 0.1269, 0.0149], ["N", 0.6456, 0.3349, 0.8453], ["N", 0.8951, 0.6266, 0.1424], ["Al", 0.9098, 0.1517, 0.8352], ["Al", 0.4604, 0.1414, 0.2236], ["Si", 0.1842, 0.5257, 0.8888], ["N", 0.0596, 0.3437, 0.7228], ["N", 0.452, 0.46, 0.384], ["N", 0.8104, 0.1612, 0.4885], ["N", 0.4687, 0.0306, 0.3332], ["Al", 0.9429, 0.5097, 0.4596], ["Al", 0.5154, 0.4, 0.0619], ["N", 0.9572, 0.4143, 0.175], ["N", 0.6943, 0.8509, 0.8567], ["Al", 0.9825, 0.8818, 0.9033], ["Si", 0.4006, 0.2806, 0.615], ["N", 0.9886, 0.1287, 0.1391], ["Si", 0.5945, 0.7624, 0.8052], ["N", 0.4102, 0.6446, 0.6144], ["Si", 0.0023, 0.9513, 0.7026], ["Si", 0.7009, 0.4021, 0.9571], ["N", 0.7064, 0.0323, 0.3059], ["Al", 0.3838, 0.1242, 0.9783], ["Al", 0.2772, 0.3075, 0.9904], ["Al", 0.3796, 0.7745, 0.7289], ["N", 0.322, 0.8051, 0.4158], ["N", 0.6748, 0.7214, 0.0578], ["N", 0.5872, 0.8807, 0.4743], ["N", 0.9069, 0.3851, 0.5284], ["Si", 0.7374, 0.9785, 0.8075], ["N", 0.0286, 0.8242, 0.7626], ["N", 0.8284, 0.5282, 0.3609], ["N", 0.6369, 0.5549, 0.247], ["Al", 0.3003, 0.9132, 0.5247], ["Si", 0.9614, 0.0921, 0.4875], ["N", 0.491, 0.2369, 0.7262], ["Al", 0.3461, 0.5329, 0.7051], ["Si", 0.3043, 0.7017, 0.5194], ["N", 0.5521, 0.2642, 0.2742], ["N", 0.2406, 0.1641, 0.0196], ["Si", 0.4916, 0.5442, 0.2744], ["Si", 0.4984, 0.3406, 0.837], ["N", 0.5303, 0.8242, 0.6917], ["Si", 0.6762, 0.2859, 0.2113], ["N", 0.5988, 0.5089, 0.9797], ["N", 0.6313, 0.6295, 0.7575], ["N", 0.2721, 0.8167, 0.8457], ["N", 0.0064, 0.2315, 0.9213], ["N", 0.309, 0.1888, 0.2678], ["N", 0.2551, 0.5966, 0.0079], ["N", 0.4786, 0.6919, 0.2924], ["N", 0.6369, 0.6417, 0.4729], ["Al", 0.2218, 0.9699, 0.8458], ["Al", 0.3468, 0.7451, 0.9608], ["Al", 0.9339, 0.2652, 0.1824], ["N", 0.2404, 0.5863, 0.466], ["Si", 0.9394, 0.7682, 0.1177], ["N", 0.3003, 0.7986, 0.1129], ["N", 0.3225, 0.4034, 0.6171], ["Si", 0.1956, 0.6911, 0.1108], ["N", 0.2458, 0.053, 0.4729], ["N", 0.4383, 0.0132, 0.594], ["N", 0.9424, 0.0664, 0.3496], ["N", 0.8229, 0.1962, 0.7107], ["N", 0.081, 0.7651, 0.0973], ["Al", 0.7385, 0.5832, 0.0606], ["Al", 0.3189, 0.4516, 0.466], ["N", 0.6441, 0.8281, 0.2813], ["Si", 0.9265, 0.5342, 0.2529], ["Al", 0.2108, 0.3331, 0.711], ["Si", 0.7995, 0.0854, 0.6155], ["Al", 0.4103, 0.1009, 0.4609], ["Si", 0.7414, 0.829, 0.9937]]}, "structure_after_r2scan": {"lattice_angstrom": [[11.765, -0.018, 0.076], [-0.018, 11.801, -0.022], [0.076, -0.022, 11.844]], "sites_fractional": [["Si", 0.172, 0.5454, 0.3477], ["N", 0.4349, 0.4964, 0.1507], ["N", 0.3667, 0.0368, 0.8548], ["N", 0.9185, 0.9961, 0.5888], ["Al", 0.9617, 0.287, 0.6249], ["N", 0.2147, 0.4026, 0.3538], ["N", 0.8834, 0.8035, 0.9899], ["Si", 0.9979, 0.0079, 0.226], ["N", 0.7072, 0.9525, 0.0671], ["Al", 0.7586, 0.9199, 0.2104], ["Si", 0.5296, 0.3387, 0.3988], ["Si", 0.2972, 0.5119, 0.1275], ["Si", 0.2496, 0.3162, 0.2482], ["Al", 0.5683, 0.6519, 0.6158], ["Al", 0.1673, 0.9018, 0.0951], ["Al", 0.9475, 0.497, 0.042], ["N", 0.8151, 0.4788, 0.9765], ["N", 0.8911, 0.9962, 0.8183], ["Al", 0.7959, 0.3272, 0.4442], ["Al", 0.6026, 0.7107, 0.1887], ["N", 0.2147, 0.5961, 0.7698], ["N", 0.2381, 0.6112, 0.2275], ["N", 0.4339, 0.2992, 0.9627], ["N", 0.0335, 0.5697, 0.3502], ["Al", 0.3987, 0.0997, 0.7256], ["Si", 0.59, 0.9598, 0.348], ["N", 0.6833, 0.0109, 0.6677], ["Si", 0.688, 0.5328, 0.3828], ["N", 0.8017, 0.2526, 0.2807], ["N", 0.1321, 0.0231, 0.7043], ["N", 0.6587, 0.3954, 0.4344], ["Al", 0.6658, 0.2041, 0.7725], ["N", 0.6642, 0.3235, 0.0801], ["N", 0.4557, 0.2483, 0.4871], ["Si", 0.1744, 0.1131, 0.5955], ["Al", 0.3378, 0.7562, 0.2711], ["N", 0.4796, 0.7061, 0.8851], ["Si", 0.5619, 0.9346, 0.6071], ["N", 0.9114, 0.8864, 0.2051], ["N", 0.218, 0.3774, 0.8654], ["Al", 0.1645, 0.7479, 0.7485], ["Si", 0.8057, 0.1196, 0.3483], ["N", 0.0574, 0.1807, 0.5412], ["N", 0.1065, 0.9705, 0.9642], ["N", 0.4538, 0.4738, 0.8009], ["N", 0.2824, 0.1945, 0.6571], ["Al", 0.2275, 0.0639, 0.317], ["N", 0.0511, 0.4868, 0.931], ["Si", 0.5437, 0.57, 0.86], ["N", 0.2548, 0.7973, 0.6224], ["N", 0.6712, 0.0884, 0.8833], ["N", 0.2374, 0.3825, 0.1234], ["Si", 0.6222, 0.0512, 0.0149], ["N", 0.5025, 0.0916, 0.0784], ["Si", 0.5841, 0.7559, 0.3965], ["N", 0.1403, 0.9745, 0.2313], ["Si", 0.0616, 0.3531, 0.8675], ["Al", 0.0909, 0.1264, 0.016], ["N", 0.6474, 0.3352, 0.8437], ["N", 0.8939, 0.627, 0.1431], ["Al", 0.9111, 0.1527, 0.8356], ["Al", 0.4586, 0.1414, 0.2234], ["Si", 0.1848, 0.525, 0.8899], ["N", 0.0577, 0.3386, 0.7255], ["N", 0.4517, 0.46, 0.3838], ["N", 0.8096, 0.1605, 0.4896], ["N", 0.4663, 0.0304, 0.3334], ["Al", 0.9427, 0.5109, 0.4606], ["Al", 0.5157, 0.3958, 0.0619], ["N", 0.9583, 0.4161, 0.1765], ["N", 0.6947, 0.8512, 0.857], ["Al", 0.9831, 0.8823, 0.9031], ["Si", 0.4013, 0.281, 0.615], ["N", 0.989, 0.1289, 0.1414], ["Si", 0.5954, 0.7615, 0.805], ["N", 0.4104, 0.6446, 0.6146], ["Si", 0.002, 0.951, 0.703], ["Si", 0.7016, 0.4022, 0.9562], ["N", 0.7051, 0.0354, 0.3041], ["Al", 0.3851, 0.1261, 0.9774], ["Al", 0.2755, 0.3064, 0.9903], ["Al", 0.3798, 0.7738, 0.7273], ["N", 0.323, 0.8048, 0.4163], ["N", 0.6746, 0.7216, 0.058], ["N", 0.5877, 0.8824, 0.4735], ["N", 0.9065, 0.3854, 0.5285], ["Si", 0.7376, 0.9791, 0.8083], ["N", 0.0278, 0.8232, 0.7619], ["N", 0.8284, 0.5315, 0.3636], ["N", 0.6383, 0.5554, 0.2446], ["Al", 0.2997, 0.9125, 0.5258], ["Si", 0.9622, 0.0917, 0.4869], ["N", 0.4927, 0.2376, 0.7243], ["Al", 0.3468, 0.5327, 0.7053], ["Si", 0.3051, 0.7013, 0.5198], ["N", 0.5506, 0.2639, 0.2729], ["N", 0.2405, 0.1629, 0.0202], ["Si", 0.4915, 0.5429, 0.273], ["Si", 0.4994, 0.3406, 0.8359], ["N", 0.5329, 0.8215, 0.6899], ["Si", 0.6766, 0.2869, 0.2115], ["N", 0.5978, 0.5073, 0.9795], ["N", 0.6327, 0.629, 0.7561], ["N", 0.2732, 0.8167, 0.8453], ["N", 0.0035, 0.2322, 0.9265], ["N", 0.3065, 0.189, 0.2673], ["N", 0.2565, 0.5956, 0.0082], ["N", 0.4775, 0.6909, 0.2904], ["N", 0.6339, 0.644, 0.4706], ["Al", 0.2233, 0.9705, 0.8469], ["Al", 0.3477, 0.7466, 0.9602], ["Al", 0.9343, 0.2666, 0.1816], ["N", 0.2393, 0.5864, 0.4668], ["Si", 0.9393, 0.768, 0.1175], ["N", 0.3013, 0.7993, 0.1121], ["N", 0.322, 0.4037, 0.6164], ["Si", 0.1967, 0.691, 0.1109], ["N", 0.2465, 0.0522, 0.474], ["N", 0.4377, 0.0119, 0.5946], ["N", 0.942, 0.0653, 0.35], ["N", 0.8255, 0.1958, 0.7104], ["N", 0.0817, 0.7644, 0.0974], ["Al", 0.7373, 0.5822, 0.0634], ["Al", 0.3176, 0.4514, 0.4657], ["N", 0.6419, 0.8305, 0.2795], ["Si", 0.9263, 0.5367, 0.2544], ["Al", 0.2099, 0.3321, 0.7109], ["Si", 0.8006, 0.0841, 0.6158], ["Al", 0.4101, 0.0997, 0.4628], ["Si", 0.7423, 0.8289, 0.9932]]}, "run_times": ["r²SCAN and HSE06 on the channel's crystal in our DFT code (8 atoms): 8 s on 16 vCPUs (Intel Xeon).", "melt, quench and vibrations of the glass with PET-MAD, 6 runs (130 atoms): 1,259 to 3,785 s each on 4 vCPUs (AMD EPYC, Intel Xeon).", "r²SCAN relaxation of the glass in our DFT code, 5 runs (130 atoms): 117 to 394 s each on 16 vCPUs (AMD EPYC, Intel Xeon).", "levels of the glass in our DFT code, once with HSE06 and twice with dielectric-dependent PBE0, 5 runs (130 atoms): 137 to 277 s each on 16 vCPUs (AMD EPYC, Intel Xeon).", "r²SCAN relaxation of the glass in our DFT code, with no result: 255 s on 16 vCPUs (Intel Xeon).", "melt and quench of the insulator on the channel with PET-MAD, 10 runs (306 atoms): 851 to 1,942 s each on 16 vCPUs (AMD EPYC, Intel Xeon).", "r²SCAN relaxation of the stack in our DFT code, 10 runs (402 atoms): 151 to 547 s each on 16 vCPUs (AMD EPYC, Intel Xeon)."]}